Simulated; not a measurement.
{"formula": "SrSn2Cl6·5H2O", "space_group": "C2/c", "property": "refractive index and optical absorption", "method": {"name": "r²SCAN+rVV10 by independent particles, moved to HSE06's gap, without excitons, local fields, phonons or spin–orbit coupling", "program": "dft", "known_error": "In our tests on 54 crystals with direct gaps over 1.2 eV, it missed the refractive index measured below the gap by 3% on average, while Abbe numbers were about a quarter too high, and absorption near the edge was often only half the measured."}, "notes": ["Local fields would lower the index and the absorption most for light polarised perpendicular to its chains.", "If this is a halide perovskite, its gap with the coupling is far too narrow: in our tests by 0.5 eV with germanium, and in static cubic cells by 1.1 to 2.1 with tin and 1.5 with lead.", "Coordinates of k are in the reciprocal axes of the conventional cell.", "The remaining notes are on the crystal's structure and ground state.", "The gap in r²SCAN+rVV10 is typically 20 to 30% too narrow, by our tests."], "caution": "Some of these results are doubtful; see the notes after them.", "structure": {"cell": {"a": 14.737, "b": 11.898, "c": 8.95, "beta": 115.77}, "sites": [["Sr", "4e", 0, 0.0076, 0.25], ["Sn", "8f", 0.1331, 0.3954, 0.9806], ["O", "4e", 0, 0.218, 0.25], ["O", "8f", 0.0757, 0.0911, 0.5627], ["O", "8f", 0.1822, 0.0737, 0.3152], ["H", "8f", 0.0573, 0.2673, 0.2741], ["H", "8f", 0.0567, 0.1702, 0.5439], ["H", "8f", 0.1489, 0.0936, 0.6241], ["H", "8f", 0.1861, 0.117, 0.2259], ["H", "8f", 0.2226, 0.1152, 0.4157], ["Cl", "8f", 0.0576, 0.3668, 0.5935], ["Cl", "8f", 0.1416, 0.1739, 0.9634], ["Cl", "8f", 0.1909, 0.3592, 0.3004]], "relaxed_in": "r²SCAN+rVV10", "starting_structure": "a calculated one from the Materials Project"}, "values": {"refractive_index_at_long_wavelengths": 1.84, "electronic_permittivity": 3.4, "refractive_index_at_589_nm": 1.89, "refractive_index_at_589_nm_by_polarisation": {"along b": 1.87, "at 24° from a": 1.89, "at 50° from c": 1.91}, "birefringence_at_long_wavelengths": 0.037, "birefringence_at_589_nm": 0.041, "abbe_number": 24, "onset_of_direct_absorption_at_1_per_μm_eV": 4.89, "onset_above_band_gap_eV": 0.07, "onset_of_direct_absorption_at_10_per_μm_eV": 4.96, "direct_absorption_at_589_nm_per_μm": 0, "efficiency_of_an_ideal_solar_cell_0.5_μm_thick_by_direct_absorption_percent": 0.0}, "ground_state": {"method": "r²SCAN+rVV10", "program": "dft", "energy_above_hull_meV_per_atom": 2, "magnetic_order": "none"}, "notes_on_the_results": {"notes": ["Every transition is moved up by 0.59 eV, which makes the least direct gap 4.89 eV, as in HSE06. The band gap in HSE06 is 4.83 eV, and without phonons nothing is absorbed between the two.", "The transition across r²SCAN+rVV10's least direct gap, at a point near k = (0.57, 0.43, −0.07), is weak: its Kane energy 2|p|²/m is 0.13 eV, as a mean over polarisations. The first transition at that point whose mean Kane energy is 1 eV or more lies 0.28 eV higher. But absorption is strong just above that gap, so the transition across the least direct gap doesn't describe the edge.", "The polarisations' onsets lie close together: their spread, from where one reaches 1 per μm to where all do, is 0.01 eV.", "Up to 12 eV, the mean ε₂, smoothed, has peaks of 3.9 at 5.3 eV, 4.4 at 6.3 eV and 3.3 at 11.3 eV.", "Spin–orbit coupling, which is left out, narrows the least direct gap by 0.08 eV, and may move the onsets by as much.", "The onsets share the error of HSE06's gap. In our tests on crystals other than halides to which it gave 4 to 6 eV, HSE06 missed 14 measured band gaps by 0.4 eV on average, nearly always too narrow, and 28 edges of absorption by as much, either way."]}, "run_times": {"this_property": ["HSE06 single point with band energies (48 atoms, 12 k-points, bands at 5 k-points): 57 s on 32 vCPUs (AMD EPYC).", "r²SCAN+rVV10 single point with independent-particle optics, 2 runs (48 atoms, 24 k-points): 31 s (1 k-point for the optics, 94 empty bands) and 13 min (158 empty bands) on 16 vCPUs (AMD EPYC).", "Together these used 4.2 vCPU-hours."]}}